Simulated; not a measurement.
{"formula": "Sr2YNi2GaO7", "space_group": "Ima2", "property": "magnetic ground state among collinear orders", "method": {"name": "r²SCAN+U (U = 2.4 eV on Ni)", "program": "dft", "known_error": "On oxides and halides with a U in our tests, it told rightly whether a magnet has a net moment or is an antiferromagnet in 158 of 184, missed measured ordered moments by 0.3 μB on average, and gave an order to 10 of 11 that really have none. Its competing phases and elements may have used any of our builds. Put on one zero, their energies agreed within 0.13 meV per atom in nine of ten, but about one magnetic run in fifty ended in another state."}, "notes": ["The moments are spins alone, and a site's is that within a sphere whose radius is about 0.4 of its atom's shortest bond.", "In our tests on oxides of divalent Mn or Ni, the gap in r²SCAN with a U was mostly too narrow, by up to 1.8 eV."], "caution": "Some of these results are doubtful; see the notes after them.", "values": {"magnetic_order": "antiferromagnetic", "kind_of_order_is_decided_in_this_method": true, "net_moment_μB_per_formula_unit": 0.0, "site_moments_μB": {"Ni": [1.61, -1.61]}, "list_of_orders": [{"order": "the ground state's order (spins opposed in all of the Ni–Ni pairs at 3.66 Å, all at 3.93 Å and all at 7.40 Å)", "energy_meV_per_magnetic_atom": -52}, {"order": "spins opposed in all of the Ni–Ni pairs at 3.66 Å, all at 3.93 Å and none at 7.40 Å", "energy_meV_per_magnetic_atom": -50}, {"order": "spins opposed in none of the Ni–Ni pairs at 3.66 Å, all at 3.93 Å and all at 7.40 Å", "energy_meV_per_magnetic_atom": -49}, {"order": "spins opposed in none of the Ni–Ni pairs at 3.66 Å, all at 3.93 Å and none at 7.40 Å", "energy_meV_per_magnetic_atom": -47}, {"order": "parallel spins", "energy_meV_per_magnetic_atom": 0}]}, "structure": {"cell": {"a": 22.083, "b": 5.6, "c": 5.491}, "sites": [["Sr", "8c", 0.1491, 0.0169, 0], ["Y", "4a", 0, 0, -0.0008], ["Ni", "8c", 0.0817, 0.5005, 0.0039], ["Ga", "4b", 0.25, 0.5736, 0.9658], ["O", "4b", 0.25, 0.631, 0.6278], ["O", "8c", 0.0631, 0.2335, 0.2385], ["O", "8c", 0.0682, 0.7666, 0.7716], ["O", "8c", 0.1753, 0.0515, 0.5304]], "relaxed_in": "r²SCAN+U (U = 2.4 eV on Ni)", "starting_structure": "a calculated one from the Materials Project"}, "ground_state": {"method": "r²SCAN+U", "program": "dft", "energy_above_hull_meV_per_atom": 51}, "notes_on_the_results": {"notes": ["By their coarse meshes of k-points, the list's energies can be several meV off.", "Spins are opposed in all of the Ni–Ni pairs at 3.61 Å and in all at 3.92 Å. The pairs that O bridges at over 140° are Ni–O–Ni at 3.92 Å (155 to 161°), all opposed.", "This is the lowest state found from 14 collinear starts. The list's distances and energies, per Ni, are from rougher runs with fewer k-points, on the structure relaxed from parallel spins. With the two compared states relaxed and with the full k-points, this state lies 55 meV per Ni below parallel spins. The list leaves out further states, from −38 up."]}}